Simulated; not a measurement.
{"what": "Modifying a surface, as before an etch: added N, on bare Al(111)", "coverage": "6 N atoms in the cell, which is 7.3 per nm², or 1/2 for each (1×1) cell of the unreconstructed face", "series": "The coverage changes, through 1, 3, 4, 6, 9 and 12 in the cell.", "method": "Plane-wave PAW DFT in our DFT code, with a smooth cutoff centred on 570 eV, a shifted 4×4 mesh, a dipole correction, and Gaussian smearing of 0.2 eV, extrapolated to zero. Slabs and gases were relaxed in r²SCAN+rVV10. RPBE and rev-vdW-DF2 are single points on the r²SCAN+rVV10 structures and lattice, and of those only rev-vdW-DF2 has dispersion. The cell keeps the untreated lattice, so a modified layer can be strained. Energies have no zero-point, thermal or spin–orbit terms, and none is a barrier. Each slab's energy had a search for lower electronic states, spin-polarised ones included. Each gas is the lowest of a few shapes, in each functional's own lowest spin, which needn't be the measured ground state.", "starting_surface": "Al₆₀, over 82.7 Å². The slab was cut from the bulk crystal, with 5 atomic layers. The lowest 2 are held at the bulk's places.", "search": "Basin hopping with short anneals, on the learned potentials PET-MAD-XS and PET-MAD-S (1.6), which have no spin, tried 8,872 structures, with the added atoms on the surface, in its bonds and beneath it. From the lowest, 200 more were tried on another learned potential. The lowest structures with other added elements were also tried here, first on a learned potential. The surface's own atoms could move, but none was added or lost. A structure didn't count if a molecule had come off, if two like added atoms had bonded, if one lay among the held atoms, or if it stood over 6 Å above the starting top. DFT calculated 16 of them and relaxed 7, with PET-MAD-S choosing the optimiser's steps. DFT ranked them without spin, apart from the few that had a search for lower states. The lowest in this cell needn't be the real surface's form, nor one that it can reach.", "known_errors": "This kind's check against measurements passed for structures, and missed for energies and levels. In r²SCAN+rVV10, 25 bond lengths of adatoms on metals, Si and Ge were off by a mean 1.3% (0.03 Å), and the commonest site was right in all 30 layers, though for I on Ni(100) the lowest structure was a rebuilt one, and not the measured overlayer. It overbound H, O, Cl and I on metals by a mean 12% of the bond to the free atom (0.41 eV in 14 cases, against a mark of 8%), and by 28% in the four with a halogen. On those 14, rev-vdW-DF2 erred by 12% and RPBE by 5%. They take the lowest calculated coverage, which can be below the measured one. In r²SCAN+rVV10, eight changes of a work function, ionisation energy or electron affinity were off by a mean 38% (0.51 eV, against a mark of 25%), and 11 of 12 measured signs were right. The largest error was 87% (2.6 eV), for O on diamond, where the search found a rebuilt layer that the real surface needn't have. Against nine measured enthalpies of reactions among main-group gases, the bare electronic energies were off by a mean 2% (0.16 eV) in r²SCAN+rVV10, 8% in RPBE, 5% in rev-vdW-DF2 and 2% in HSE06. Against four of tungsten's fluorides, which also lack spin–orbit coupling, r²SCAN+rVV10 overbound by a mean 7% (0.9 eV). Removal energies haven't been checked against measurements, and aren't etch rates. They can jump by several eV between coverages, with how well the hole heals. Of about 1,600 whose remaining atoms another calculation also reached, a fifth were over 10% lower with the rest in its lowest known form. RPBE's removal energies can be far below the others'. In one test each on Si, TiN and HfO₂, relaxing the slabs in RPBE at its own volume raised them by 1, 5 and 19% (up to 0.65 eV), which closed under a fifth of that difference. A second search, twice as hard and from another seed, ended over 0.05 eV a cell above or below the first in 3 of 78 plain overlayers, and in 33 of 76 rebuilt layers. Those 33 differed by a median 3% of the mean reaction energy (0.04 eV), and four by over 10%. On the same structures and one k-point, VASP differed from our DFT code by a mean 0.7% in both 173 reaction energies (0.01 eV) and 100 removal energies (0.03 eV). Lower structures can still have been missed. A rebuilt layer's shift of levels depends on the structure that its search ended in, which all the methods share. In 76 such layers a second search moved it by a mean 22% (0.24 eV) in r²SCAN+rVV10, and by up to 2 eV, with a change of sign. It moved 78 plain overlayers' shifts by a mean 4%, and seven of those by 0.05 to 0.5 eV.", "lowest_structure_in_r²SCAN+rVV10": "Back bonds broken in the cell: 9. Added atoms that lie beneath a neighbour: 0. Atoms other than H, N, O, S and halogens that lie over 1.2 Å from the starting places that they best match: 1 Al (up to 1.2 Å).", "reaction_energies_eV (negative is downhill)": [{"reaction": "1/2 N₂(g) → N(surface)", "mean_from_the_starting_surface": {"r²SCAN+rVV10": -1.79, "RPBE": -1.09, "rev-vdW-DF2": -1.65}, "methods_on_its_sign": "they agree", "mean_from_4_to_6_in_the_cell": {"r²SCAN+rVV10": -1.89, "RPBE": -1.31, "rev-vdW-DF2": -1.76}}, {"reaction": "N(g) → N(surface)", "mean_from_the_starting_surface": {"r²SCAN+rVV10": -6.58, "RPBE": -6.15, "rev-vdW-DF2": -6.8}, "methods_on_its_sign": "they agree"}, {"reaction": "NH₃(g) → N(surface) + 3/2 H₂(g)", "mean_from_the_starting_surface": {"r²SCAN+rVV10": -0.79, "RPBE": -0.28, "rev-vdW-DF2": -0.8}, "methods_on_its_sign": "they agree"}], "taking_off_an_atom": {"about": "The energy to take one atom of the surface into the gas, alone or with ligands from within 5 Å. PET-MAD-S ranked up to 12 unlike atoms that have enough within that reach, mostly with only their own and the nearest others, and DFT relaxed what the easiest of those left behind. That had no further search, so each value is an upper bound on its reaction's energy in this cell. A lone atom was taken from a modified site. Bonds and moves are net changes, since a like atom can drop into the hole. Only these products were tried.", "from_this_surface": [{"leaves_as": "Al(g)", "its_unpaired_electrons_in_r²SCAN+rVV10": 1, "energy_eV": {"r²SCAN+rVV10": 3.85, "RPBE": 3.38, "rev-vdW-DF2": 3.38}, "methods_on_the_sign": "they agree", "bonds_cut": {"Al–Al": 8}, "net_bonds_gained_by_the_rest": {"Al–Al": 2, "Al–N": 1}, "atoms_tried": 10, "largest_move_of_the_rest_Å": 1.32}], "from_the_starting_surface": [{"leaves_as": "Al(g)", "its_unpaired_electrons_in_r²SCAN+rVV10": 1, "energy_eV": {"r²SCAN+rVV10": 4.39, "RPBE": 3.73, "rev-vdW-DF2": 3.83}, "methods_on_the_sign": "they agree", "bonds_cut": {"Al–Al": 9}, "atoms_tried": 1, "largest_move_of_the_rest_Å": 0.04}]}, "the_modified_layer": {"about": "All in r²SCAN+rVV10, as means over each group. For the surface's own atoms, two numbers are the values before and after the modification. Bonds are judged by distance. A back bond joins two of the starting surface's atoms, other than H and terminal groups, and counts as broken once it's 25% longer or another atom has gone into it. ICOHP (more negative for a stronger covalent bond, and not a bond energy) and the bond order ICOBI come from our DFT code's own, still provisional projection, and compare only between bonds of the same elements. Bader's charges are left out where their basins are in doubt. Löwdin's depend on the projection, and show only trends.", "added_atoms": [{"atoms": "5 N, bonded to 3 Al", "height_over_those_Å": 0.45, "Bader_charge_e": -2.43, "Löwdin_charge_e": -1.02, "N–Al": {"length_Å": 1.799, "ICOHP_eV": -6.6, "ICOBI": 0.79}}, {"atoms": "1 N, bonded to 4 Al", "height_over_those_Å": 0.21, "Bader_charge_e": -2.59, "Löwdin_charge_e": -1.03, "N–Al": {"length_Å": 1.857, "range_Å": [1.83, 1.93], "ICOHP_eV": -5.45, "ICOBI": 0.58}}], "lowest_and_highest_added_atom_over_the_starting_top_Å": [-0.33, 1.18], "mean_distance_to_the_nearest_like_added_atom_Å": {"N": 3.03}, "the_surface's_atoms": [{"atoms": "5 Al, bonded to 1 N of the added atoms", "rise_Å": 0.0, "Bader_charge_e": [0.01, null], "change_of_Löwdin_charge_e": 0.34, "back_bonds_an_atom": {"before": 9.6, "kept": 9.6}, "kept_back_bonds": {"to": "Al", "length_Å": [2.833, 2.863], "ICOHP_eV": [-1.89, -1.61], "ICOBI": [0.287, 0.216]}}, {"atoms": "4 Al, bonded to 2 N of the added atoms", "rise_Å": 0.26, "Bader_charge_e": [0.01, 1.63], "change_of_Löwdin_charge_e": 0.72, "back_bonds_an_atom": {"before": 9.0, "kept": 8.0, "broken": 1.0}, "kept_back_bonds": {"to": "Al", "length_Å": [2.833, 2.925], "ICOHP_eV": [-1.98, -1.24], "ICOBI": [0.307, 0.155]}}, {"atoms": "2 Al, bonded to 3 N of the added atoms", "rise_Å": 1.19, "Bader_charge_e": [0.01, 2.46], "change_of_Löwdin_charge_e": 1.13, "back_bonds_an_atom": {"before": 9.0, "kept": 6.0, "broken": 3.0}, "kept_back_bonds": {"to": "Al", "length_Å": [2.82, 3.055], "ICOHP_eV": [-2.22, -0.47], "ICOBI": [0.341, 0.036]}}], "broken_back_bonds_in_the_cell": 9}, "levels_eV": {"work_function_before_and_after": {"r²SCAN+rVV10": [4.19, 4.12], "RPBE": [4.02, 3.94], "rev-vdW-DF2": [4.24, 4.25]}, "its_change": {"r²SCAN+rVV10": -0.07, "RPBE": -0.08, "rev-vdW-DF2": 0.01}}, "other_structures": {"others_that_r²SCAN+rVV10_relaxed_to_within_0.01_to_0.2_eV_a_cell": 4}, "structure": {"about": "Relaxed in r²SCAN+rVV10, in Cartesian Å, and without its 36 deepest atoms.", "cell": [[9.77, 0.0, 0.0], [-4.885, 8.461, 0.0], [0.0, 0.0, 29.0]], "added": ["N 5.60 4.15 12.47", "N -1.50 5.76 12.47", "N 8.24 2.60 12.42", "N -4.14 7.27 12.24", "N 1.09 4.16 12.16", "N 3.37 5.64 10.96"], "others": ["Al -3.29 5.72 12.50", "Al -0.67 4.17 12.47", "Al 6.45 2.59 12.23", "Al 4.03 7.29 11.41", "Al 1.45 8.44 11.40", "Al 4.01 1.28 11.35", "Al -0.85 7.04 11.35", "Al 1.57 5.67 11.31", "Al 1.57 0.13 11.31", "Al 1.74 2.72 11.29", "Al 4.27 4.06 11.27", "Al 8.82 1.48 11.13", "Al 5.71 1.41 9.06", "Al 3.28 5.65 9.04", "Al -1.67 8.43 9.00", "Al 0.76 7.03 8.97", "Al 3.28 2.79 8.96", "Al 0.80 1.44 8.93", "Al -1.66 5.63 8.90", "Al 8.11 0.00 8.90", "Al 0.78 4.25 8.85", "Al 8.12 2.83 8.84", "Al -4.06 7.08 8.83", "Al 5.72 4.19 8.82"]}, "run_times": ["r²SCAN+rVV10 relaxation of the starting surface in our DFT code, with other functionals' single points (60 atoms): 284 s on 16 vCPUs (AMD EPYC).", "r²SCAN+rVV10 relaxations of a gas in our DFT code, with other functionals' single points, 5 runs (1 to 4 atoms): 29 to 1,029 s each on 8 vCPUs (AMD EPYC, Intel Xeon).", "relaxations with the treatment undone, on the learned potential PET-MAD-S (1.6): 17 s on 32 vCPUs (Intel Xeon).", "r²SCAN+rVV10 relaxations of the surfaces that products leave behind, in our DFT code, with other functionals' single points, 2 runs (59 to 65 atoms): 225 to 839 s each on 32 vCPUs (Intel Xeon).", "basin hopping on the learned potentials PET-MAD-XS and PET-MAD-S (1.6), 2 runs (66 atoms): 858 to 871 s each on 16 vCPUs (AMD EPYC, Intel Xeon).", "random changes to structures, with no calculation: 6 s on 4 vCPUs (AMD EPYC).", "relaxations with a learned potential, and not DFT, 2 runs (66 atoms): 1 to 21 s each on one shared H100.", "r²SCAN+rVV10 relaxations of a coverage's candidates in our DFT code, with other functionals' single points (66 atoms): 807 s on 32 vCPUs (Intel Xeon)."]}